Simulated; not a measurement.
{"formula": "Rh2Zr2O7", "space_group": "Fd-3m", "property": "relaxed structure and formation energy", "method": {"name": "r²SCAN", "program": "dft", "known_error": "On oxides and halides in our tests, it missed measured formation enthalpies by 0.07 eV per atom and volumes by 1% on average. Its competing phases and elements may have used any of our builds. Put on one zero, their energies agreed within 0.13 meV per atom in nine of ten, but about one magnetic run in fifty ended in another state."}, "notes": ["A learned potential took the relaxation's first steps, and DFT finished it. No distortion of lower symmetry was looked for, except any that an order of spins or orbitals brings, so the crystal may be unstable against one.", "The hull is built from a list of measured and predicted phases of these elements, in the same method. Most of those were relaxed by a learned potential and then loosely by DFT, which in a few left the potential's cell as it was.", "In our tests the cohesive energies of 22 transition metals missed by 0.4 eV per atom on average, and a compound carries its elements' errors in proportion.", "A label such as O1 counts that element's sites, in the structure's order.", "The formation energy is relative to fcc Rh, ω-Zr (lower in r²SCAN than its usual form) and O₂ molecules.", "Our list of phases has no other structure of this formula, so none was compared.", "In our tests on compounds of Rh, Ir, Pd, Pt or Au with oxygen or a halogen, the gap in r²SCAN was typically 30 to 50% narrower than HSE06's, which may itself be too wide."], "values": {"formation_energy_eV_per_atom": -2.368, "energy_above_hull_meV_per_atom": 79, "cohesive_energy_eV_per_atom": 6.2, "band_gap_eV": 1.41, "gap_is_direct": false, "least_direct_gap_eV": 1.68, "density_g_per_cm3": 6.91, "volume_Å3_per_atom": 10.92, "magnetic_order": "none", "dimensions_of_bonding": 3, "is_polar": false, "nearest_neighbours_Å": {"Rh–O": 2.04, "Zr–O": 2.14}, "neighbours": {"Rh": "6 O at 2.04 Å", "Zr": "8 O (2 at 2.14 and 6 at 2.24 Å) [ZrO₈ cube]", "O1": "4 Zr at 2.14 Å", "O2": "2 Rh at 2.04 Å and 2 Zr at 2.24 Å"}, "shortest_distances_of_other_pairs_Å": {"Rh–Rh": 3.49, "Rh–Zr": 3.49, "Zr–Zr": 3.49}, "lowest_mixture_of_other_formulas": [{"formula": "ZrO2", "space_group": "P2_1/c", "share_of_atoms": 0.545, "formation_energy_eV_per_atom": -3.742, "structure_is_from": "the Materials Project"}, {"formula": "Rh2O3", "space_group": "Pbcn", "share_of_atoms": 0.455, "formation_energy_eV_per_atom": -0.894, "structure_is_from": "the Materials Project"}], "energy_above_that_mixture_meV_per_atom": 79}, "structure": {"origin_choice": 2, "cell": {"a": 9.869}, "sites": [["Rh", "16c", 0, 0, 0], ["Zr", "16d", 0.5, 0.5, 0.5], ["O", "8b", 0.375, 0.375, 0.375], ["O", "48f", 0.3573, 0.125, 0.125]], "relaxed_in": "r²SCAN", "before_relaxation": {"source": "a calculated one from the Alexandria database", "space_group": "Fd-3m", "origin_choice": 2, "cell": {"a": 9.992}, "sites": [["Rh", "16c", 0, 0, 0], ["Zr", "16d", 0.5, 0.5, 0.5], ["O", "8b", 0.375, 0.375, 0.375], ["O", "48f", 0.3576, 0.125, 0.125]]}}, "notes_on_the_results": {"notes": ["Through its 6 O, Rh shares edges with 6 Zr, and corners with 6 Rh (Rh–O–Rh 118°). Through its 8 O, Zr shares edges with 6 Rh and 6 Zr.", "No moments survive from a start with parallel spins.", "The band gap is indirect, from X to Γ. The least direct gap lies at Γ."]}, "run_times": {"relaxation_and_ground_state": ["The learned potential PET-MAD, first guess at the structure, which DFT may not use (22 atoms): 13 s on 4 vCPUs (AMD EPYC).", "r²SCAN single point, 2 runs (22 atoms): 12 s (6×6×6 k-mesh) and 13 s (4×4×4 k-mesh, spin-polarised) on 4 vCPUs (AMD EPYC).", "r²SCAN relaxation (22 atoms, 4×4×4 k-mesh, 7 steps): 15 s on 4 vCPUs (AMD EPYC).", "r²SCAN single point with band energies, 2 runs (22 atoms, 4×4×4 k-mesh): 9 s (bands at 5 k-points) and 14 s (bands at 20 k-points) on 4 vCPUs (AMD EPYC).", "Together these used 5.1 vCPU-minutes."]}}